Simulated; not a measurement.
{"formula": "BaAgIn2Pb", "space_group": "I4mm", "property": "relaxed structure and formation energy", "method": {"name": "r²SCAN", "program": "dft", "known_error": "On alloys and other crystals with few anions or none in our tests, it missed measured formation enthalpies by 0.05 eV per atom and volumes by 1.5% on average. Its competing phases and elements may have used any of our builds. Put on one zero, their energies agreed within 0.13 meV per atom in nine of ten, but about one magnetic run in fifty ended in another state."}, "notes": ["A learned potential took the relaxation's first steps, and DFT finished it. No distortion of lower symmetry was looked for, except any that an order of spins or orbitals brings, so the crystal may be unstable against one.", "The hull is built from a list of measured and predicted phases of these elements, in the same method. Most of those were relaxed by a learned potential and then loosely by DFT, which in a few left the potential's cell as it was.", "In our tests the cohesive energies of 22 transition metals missed by 0.4 eV per atom on average, and a compound carries its elements' errors in proportion.", "Without spin–orbit coupling, which lowers free atoms of Tl, Pb, Bi and Po, the cohesive energy is too high.", "The states at the Fermi level are averaged over about 0.1 eV.", "The formation energy is relative to bcc Ba, fcc Ag, tetragonal In and fcc Pb.", "Our list of phases has no other structure of this formula, so none was compared."], "structure": {"cell": {"a": 4.851, "c": 12.497}, "sites": [["Ba", "2a", 0, 0, 0], ["Ag", "2a", 0, 0, 0.3802], ["In", "4b", 0, 0.5, 0.2639], ["Pb", "2a", 0, 0, 0.6089]], "relaxed_in": "r²SCAN", "before_relaxation": {"source": "a guess, made by putting other elements into another crystal's structure, and relaxing or resizing it with learned potentials", "space_group": "I4mm", "cell": {"a": 4.88, "c": 12.353}, "sites": [["Ba", "2a", 0, 0, 0], ["Ag", "2a", 0, 0, 0.3758], ["In", "4b", 0, 0.5, 0.2617], ["Pb", "2a", 0, 0, 0.607]]}}, "values": {"formation_energy_eV_per_atom": -0.458, "energy_above_hull_meV_per_atom": 0, "cohesive_energy_eV_per_atom": 2.96, "band_gap_eV": 0.0, "states_at_fermi_level_per_eV_per_atom": 0.26, "unenhanced_sommerfeld_coefficient_mJ_per_K2_per_mol_of_atoms": 0.61, "density_g_per_cm3": 7.7, "volume_Å3_per_atom": 29.41, "magnetic_order": "none", "formation_energy_with_spin_orbit_eV_per_atom": -0.468, "band_gap_with_spin_orbit_eV": 0.0, "states_at_fermi_level_with_spin_orbit_per_eV_per_atom": 0.25, "dimensions_of_bonding": 3, "is_polar": true, "nearest_neighbours_Å": {"Ag–In": 2.83, "Ag–Pb": 2.86, "Ba–Pb": 3.69}, "neighbours": {"Ba": "4 Pb at 3.69 Å, 4 Ag at 3.74 Å and 8 In (4 at 3.82 and 4 at 4.09 Å)", "Ag": "4 In at 2.83 Å, 1 Pb at 2.86 Å and 4 Ba at 3.74 Å", "In": "2 Ag at 2.83 Å, 2 Pb at 3.10 Å, 4 In at 3.43 Å and 4 Ba (2 at 3.82 and 2 at 4.09 Å) [distorted cuboctahedron]", "Pb": "1 Ag at 2.86 Å, 4 In at 3.10 Å and 4 Ba at 3.69 Å"}, "lowest_mixture_of_other_formulas": [{"formula": "BaIn4", "space_group": "I4/mmm", "share_of_atoms": 0.375, "formation_energy_eV_per_atom": -0.513, "structure_is_from": "the Materials Project"}, {"formula": "BaPb2", "space_group": "P-3m1", "share_of_atoms": 0.3, "formation_energy_eV_per_atom": -0.648, "structure_is_by_analogy": true}, {"formula": "Ag7In", "space_group": "Fm-3m", "share_of_atoms": 0.2, "formation_energy_eV_per_atom": -0.032, "structure_is_from": "Alexandria"}, {"formula": "BaAgIn3", "space_group": "I4mm", "share_of_atoms": 0.125, "formation_energy_eV_per_atom": -0.47, "structure_is_from": "OQMD"}], "energy_above_that_mixture_meV_per_atom": -6}, "notes_on_the_results": {"notes": ["The values with spin–orbit coupling rest on a further run, with no atom moved. All the others leave it out. The coupling's change in the states at the Fermi level is only rough, above all near a band's edge, since its tetrahedra aren't corrected for the bands' curvature.", "The relaxed crystal is itself among the listed phases, one built by analogy with a form of BaAgIn₂Sn.", "No moments survive from a start with parallel spins."]}, "run_times": {"relaxation_and_ground_state": ["The learned potential PET-MAD, first guess at the structure, which DFT may not use (5 atoms): 13 s on 4 vCPUs (AMD EPYC).", "r²SCAN single point, 4 runs (5 atoms): from 9 s (200 k-points, light settings) to 19 s (576 k-points) on 4 vCPUs (Intel Xeon), summing to 56 s.", "r²SCAN relaxation (5 atoms, 243 k-points, 6 steps): 24 s on 4 vCPUs (Intel Xeon).", "r²SCAN single point with band energies (5 atoms, 288 k-points, bands at 153 k-points): 22 s on 4 vCPUs (Intel Xeon).", "r²SCAN single point with density of states (5 atoms, 147 k-points, 1,176-point k-mesh for the density of states): 17 s on 4 vCPUs (Intel Xeon).", "r²SCAN+SOC single point with density of states (5 atoms, 147 k-points, 1,176-point k-mesh for the density of states): 38 s on 16 vCPUs (Intel Xeon).", "Together these used 19 vCPU-minutes."]}}